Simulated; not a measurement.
{"formula": "YAu2In", "space_group": "Fm-3m", "property": "vacancy", "of": {"defect": "Y vacancy", "charge": 0}, "method": {"name": "r²SCAN supercell, relaxed in a fixed cell", "program": "dft", "known_error": "In 25 pure metals the vacancy's energy was 0.3 eV from the measured one on average and up to 1.1 eV off; no alloy or metallic compound was checked, and of magnetic compounds only two oxides, whose O vacancies were 0.3 and 0.9 eV too high."}, "notes": ["It is in a supercell of 48 atoms that repeats every 9.8 Å.", "Its cell was run without spin, so no moment was looked for.", "In the compound the chemical potential of Y is at most its element's, and wherever it is lower, the vacancy costs less by as much.", "The values leave out spin–orbit coupling."], "caution": "Some of these results are doubtful; see the notes after them.", "values": {"formation_energy_with_its_atom_put_in_its_element_eV": 2.86, "the_same_with_no_atom_moved_eV": 3.65, "element_as": "hcp Y (space group P6_3/mmc, ferromagnetic in r²SCAN, unlike the real metal; the moments lower that metal by about 40 meV per Y atom)", "change_of_net_moment_muB": null}, "structure": {"cell": {"a": 6.951}, "sites": [["Y", "4a", 0, 0, 0], ["Au", "8c", 0.25, 0.25, 0.25], ["In", "4b", 0.5, 0.5, 0.5]], "relaxed_in": "r²SCAN", "starting_structure": "a measured one from the Crystallography Open Database"}, "ground_state": {"method": "r²SCAN", "program": "dft", "energy_above_hull_meV_per_atom": 0, "magnetic_order": "none"}, "notes_on_the_results": {"notes": ["The energy with no atom moved is rough, since it adds the gain by relaxing as found on the relaxation's coarser k-points.", "Relaxing moves the nearest atoms: 8 Au by 0.45 Å inwards on average; 6 In by 0.09 Å outwards on average. The distances that shorten by 0.4 Å or more, to under 3.6 Å, are 12 Au–Au from 3.48 to 2.96 Å.", "The final run's finer k-points raised the vacancy's energy by 0.20 eV, which is included. One Au lies 7.6 Å away, about as far as the supercell reaches, yet its bond to one Au, which is 7.6 Å from the defect, goes from 3.48 to 3.36 Å. So the distortion may be that of the defect and its copies together, and a lone one's may differ. A learned potential (PET-OMat) gave DFT its first guess, and found no other low minimum by pushing the atoms around this vacancy. From the undistorted crystal, DFT reached the same energy."]}, "run_times": {"this_property": ["The learned potential PET-OMat, relaxations of a supercell with a vacancy (47 atoms, 1 defect position): 27 s on 16 vCPUs (AMD EPYC).", "r²SCAN relaxation in a fixed cell, 3 runs (18 k-points): from 26 s (48 atoms, 4 steps) to 39 s (47 atoms, 7 steps) on 16 vCPUs (AMD EPYC), summing to 92 s.", "r²SCAN single point, 2 runs (4 atoms): 5 s (6×6×6 k-mesh) and 7 s (12×12×12 k-mesh) on 4 vCPUs (AMD EPYC).", "r²SCAN single point, 2 runs (47 atoms): 16 s (18 k-points) and 83 s (144 k-points) on 16 vCPUs (AMD EPYC).", "Together these used 59 vCPU-minutes.", "Its runs, timed or not, include those on the perfect crystal, but not any shared ones behind its element's energy."]}}